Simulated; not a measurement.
{"formula": "ZnHfN2", "space_group": "I4_1/amd", "property": "surface energy and band edges", "of": {"face": "(1 0 0)", "termination": "ZnHfN2, with ZnHfN2 at 2.18 Å beneath it as cut"}, "method": {"name": "r²SCAN on a slab, with HSE06 for the band edges that are marked so", "program": "dft", "known_error": "In our tests on ten faces, ionisation energies were on average 0.4 eV off in HSE06 and 0.8 in r²SCAN, and up to 1.1 and 1.7 too low (MgO), and seven faces' affinities 0.3 and 0.4 eV off on average, and up to 0.9 and 1.2; the surface energy is untested."}, "notes": ["The cut breaks 9.6 Hf–N (2.18 Å) and 9.6 Zn–N (2.18 Å) bonds per nm², for the two new faces together.", "The slab is bare and stoichiometric. A learned potential (PET-OMat) chose its cut and starting positions, from which r²SCAN relaxed it, with its middle held. A reconstruction may have been missed.", "The values leave out spin–orbit coupling.", "The remaining notes are on the crystal's structure and ground state.", "The gap in r²SCAN is typically 20 to 30% too narrow, by our tests."], "caution": "Some of these results are doubtful; see the notes after them.", "structure": {"origin_choice": 2, "cell": {"a": 4.351, "c": 9.585}, "sites": [["Zn", "4a", 0, 0.75, 0.125], ["Hf", "4b", 0, 0.25, 0.375], ["N", "8e", 0, 0.25, 0.1445]], "relaxed_in": "r²SCAN", "starting_structure": "a calculated one from the Alexandria database", "slab": {"atoms": 64, "thickness_A": 17.4, "surface_cell": {"a": 4.35, "b": 9.59, "gamma": 90.0}}}, "values": {"surface_energy_J_per_m2": 1.3, "ionisation_energy_eV": 4.18, "electron_affinity_eV": 2.71, "ionisation_energy_hse06_eV": 4.54, "electron_affinity_hse06_eV": 2.4, "gap_at_face_eV": 1.47, "tensile_surface_stress_averaged_over_directions_N_per_m": 2.1, "outer_atoms_move_out_from_slab_middle_A": {"Zn": -0.08, "Hf": -0.12, "N": -0.02}}, "ground_state": {"method": "r²SCAN", "program": "dft", "energy_above_hull_meV_per_atom": 64, "magnetic_order": "none"}, "notes_on_the_results": {"notes": ["Relaxed in a learned potential, the crystal itself gains a little by distorting, which may have lowered this surface energy by up to 0.07 J/m².", "The surface stress isn't converged with thickness: a thinner slab gives 2.6 N/m.", "The remaining notes are on the crystal's structure and ground state.", "The crystal lies 64 meV per atom above another structure of this formula, one from the Materials Project in space group P3m1."]}, "run_times": {"this_property": ["The learned potential PET-OMat, first guess at the structure, which DFT may not use (8 atoms): 11 s on 4 vCPUs (AMD EPYC).", "The learned potential PET-OMat, screening and relaxations of candidate slabs, 3 runs (at most 128 atoms): from 47 s (1 face) to 2.5 min (12 faces) on 16 vCPUs, summing to 4.5 min.", "r²SCAN relaxation in a fixed cell, 6 runs (cell with vacuum): from 11 s (24 atoms, 16 k-points, 5 steps) to 35 s (64 atoms, 8 k-points, 7 steps) on 16 vCPUs, summing to 2.3 min.", "r²SCAN single point, 9 runs: from 8 s (8 atoms, 175 k-points) to 31 s (24 atoms, 49 k-points, cell with vacuum) on 4 vCPUs (AMD EPYC), summing to 2.9 min.", "r²SCAN single point, 3 runs (cell with vacuum): from 14 s (40 atoms, 25 k-points) to 21 s (40 atoms, 49 k-points) on 16 vCPUs (AMD EPYC), summing to 52 s.", "r²SCAN single point with band energies, 3 runs (cell with vacuum): from 43 s (64 atoms, 15 k-points, bands at 21 k-points) to 48 s (40 atoms, 25 k-points, bands at 43 k-points) on 16 vCPUs (AMD EPYC), summing to 2.2 min.", "r²SCAN single point with band energies, 2 runs (8 atoms, bands at 1 k-point): 4 s (75 k-points) and 6 s (6×6×6 k-mesh) on 4 vCPUs (AMD EPYC).", "HSE06 single point, 4 runs: from 11 s (8 atoms, 6×6×6 k-mesh) to 52 s (40 atoms, 6 k-points, cell with vacuum) on 16 vCPUs (AMD EPYC), summing to 2.3 min.", "Together these used 3.4 vCPU-hours.", "These runs were for 3 cuts of its faces together."]}}